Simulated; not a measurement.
{"formula": "Zr2MnIr3Si4", "space_group": "P-4m2", "property": "altermagnetism and spin splitting", "method": {"name": "r²SCAN", "program": "dft", "known_error": "Its classing of a given order agreed with a second analysis for all 137 antiferromagnets in our tests, so it is as sure as the calculated order and structure."}, "notes": ["In the calculated order, spins are opposed in half of the Mn–Mn pairs at 3.86 Å and in all at 5.46 Å. The real crystal's pattern can be another.", "The values leave out spin–orbit coupling.", "The remaining notes are on the crystal's structure and ground state.", "r²SCAN can give a metal moments that are too large, or that the real one lacks, and can choose the wrong order."], "caution": "The crystal's structure or ground state is in some doubt; see the notes after the results.", "values": {"is_altermagnet": false, "largest_spin_moment_within_a_sphere_μB": 3.13}, "structure": {"cell": {"a": 3.861, "c": 10.484}, "sites": [["Zr", "2g", 0, 0.5, 0.234], ["Mn", "1a", 0, 0, 0], ["Ir", "1b", 0.5, 0.5, 0], ["Ir", "2g", 0, 0.5, 0.6345], ["Si", "1c", 0.5, 0.5, 0.5], ["Si", "1d", 0, 0, 0.5], ["Si", "2g", 0, 0.5, 0.8575]], "relaxed_in": "r²SCAN", "starting_structure": "a calculated one from the Alexandria database"}, "ground_state": {"method": "r²SCAN", "program": "dft", "energy_above_hull_meV_per_atom": 54, "magnetic_order": "antiferromagnetic"}, "notes_on_the_results": {"notes": ["It isn't an altermagnet, since a translation takes one spin's atoms to the other's, which makes the two spins' bands the same at every k-point. None of the orders that were searched is one.", "The remaining notes are on the crystal's structure and ground state.", "In its magnetic order, a distortion strains the crystal by up to 0.4% and shifts atoms by up to 0.01 Å, which is averaged out in the structure that is given."]}}